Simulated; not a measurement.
{"material": "amorphous Si₇₉B₂₁ oxynitride with 29% N", "nominal_atomic_percent": {"B": 7.91, "N": 18.08, "O": 44.26, "Si": 29.75}, "how_its_cells_were_made": "The learned potential PET-MAD-S 1.6 cooled 6 melts of about 100 atoms (starting temperature 3800 to 4500 K) at 110 to 120 K/ps, with its pressure corrected to DFT's, to 45% of their starting temperature, and then to 300 K in a few ps. VASP, in r²SCAN+rVV10 without spin, then relaxed each glass's atoms and volume at 0 K. Springs kept the hot anions from pairing. So fast a quench leaves more disorder than a real glass has, and the composition may really crystallise or unmix.", "cell": "Number 4 of 6. One cell's values scatter about the glass's.", "atoms_in_the_cell": {"B": 8, "N": 18, "O": 43, "Si": 29}, "structure": {"method": "A learned potential's quench, last relaxed in r²SCAN+rVV10 by our DFT code.", "cubic_cell_side_angstrom": 10.828, "positions_angstrom": {"B": [[5.1, 8.98, 2.35], [7.02, 8.84, 3.83], [3.61, 9.44, 0.77], [2.68, 6.69, 10.02], [3.37, 1.11, 0.14], [6.71, 0.11, 2.67], [2.24, 1.1, 4.89], [0.36, 0.35, 3.23]], "N": [[2.87, 10.69, 0.79], [3.8, 8.47, 1.85], [8.06, 8.16, 4.52], [6.35, 5.16, 9.19], [4.74, 1.47, 0.14], [4.61, 9.31, 10.54], [7.66, 1.11, 2.12], [5.95, 8.17, 3.14], [8.67, 8.09, 7.08], [7.53, 5.89, 3.06], [4.01, 3.7, 9.44], [6.95, 10.32, 3.96], [6.01, 6.13, 4.98], [0.58, 6.77, 5.34], [4.08, 6.57, 9.7], [2.32, 1.6, 10.06], [2.18, 6.48, 0.55], [5.65, 10.3, 1.92]], "O": [[10.8, 8.0, 0.96], [3.31, 0.43, 5.41], [10.72, 5.5, 10.54], [2.0, 6.47, 2.93], [10.24, 5.76, 2.13], [9.06, 3.86, 9.24], [8.88, 3.53, 2.61], [10.48, 8.43, 9.03], [6.02, 8.25, 8.69], [1.35, 8.84, 7.05], [6.94, 10.78, 10.44], [8.19, 5.12, 0.55], [8.43, 2.05, 4.8], [6.33, 9.3, 6.28], [4.4, 7.66, 6.68], [6.24, 6.98, 0.35], [1.95, 9.76, 9.26], [2.18, 8.44, 4.63], [8.31, 1.99, 7.62], [10.32, 6.07, 7.7], [10.42, 9.42, 5.25], [3.33, 5.97, 5.07], [10.29, 1.38, 3.12], [8.38, 10.72, 6.12], [1.95, 2.36, 5.36], [0.14, 4.17, 5.97], [1.85, 7.1, 9.01], [6.65, 2.5, 9.53], [4.5, 5.13, 7.2], [1.52, 0.47, 3.94], [8.91, 1.53, 10.35], [8.9, 5.59, 5.46], [8.87, 9.89, 0.96], [3.74, 1.79, 7.66], [0.21, 10.63, 0.1], [5.77, 1.01, 6.09], [4.36, 10.13, 7.6], [1.55, 3.09, 7.92], [0.16, 9.98, 2.61], [5.8, 4.09, 0.71], [4.54, 5.98, 2.43], [8.64, 6.65, 9.47], [10.58, 1.62, 6.45]], "Si": [[5.27, 8.81, 7.38], [8.21, 2.47, 9.18], [4.64, 6.21, 6.01], [1.68, 0.04, 10.38], [10.43, 9.55, 1.16], [7.74, 6.44, 4.74], [2.07, 6.79, 4.5], [9.23, 5.26, 10.0], [0.43, 6.44, 0.95], [8.94, 8.97, 5.78], [5.48, 10.72, 0.25], [1.2, 8.51, 8.6], [8.17, 0.47, 0.54], [8.75, 5.09, 2.19], [0.87, 2.83, 6.46], [8.78, 2.01, 3.16], [5.87, 6.44, 3.24], [5.27, 7.77, 10.06], [8.99, 1.49, 6.24], [2.87, 2.6, 8.77], [9.47, 7.39, 8.28], [4.75, 5.17, 8.81], [5.32, 2.99, 10.35], [4.26, 0.65, 6.71], [6.51, 5.39, 10.79], [10.39, 5.67, 6.14], [3.22, 6.84, 1.89], [6.74, 10.67, 5.57], [0.86, 8.48, 5.58]]}}, "density": {"method": "The volume that VASP's r²SCAN+rVV10 gave after the learned potential's quench.", "known_error": "It was 4% from the measured density (root mean square) in 45 oxide glasses and dense films.", "g_per_cm3": 2.41}, "thermal_conductivity": {"method": "Calculated by the harmonic theory of Allen and Feldman, in r²SCAN+rVV10 without spin, by our plane-wave PAW DFT code. That relaxed the cell's atoms again at its volume, to 0.003 eV/Å, and found its force constants by perturbation theory, at 500 eV and Γ. They were interpolated to 4×4×4 wavevectors, with the long-ranged forces of the Born charges. A mode's diffusivity sums its couplings to the others by the heat flux, and we gave that sum's delta function a Gaussian's standard deviation of 1.8 meV, which is four spacings of the lower half of the modes. The modes have Bose–Einstein statistics, and the structure is frozen at every temperature. Anharmonicity, the long free paths of sound waves, any electrons' heat and a film's interfaces are left out.", "known_error": "It usually reads low, and it failed its check on films. For about 55 bulk oxide glasses at room temperature, it gave a median 0.8 of the measured value, and 0.65 to 1.1 for eight in ten. About a quarter of those were measured as diffusivities, which we multiplied by our own heat capacities. For 19 oxide and nitride films the median was 0.8 too, but that range was 0.5 to 1.6, and it predicted the changes between one laboratory's films no better than assuming none. In–Zn and In–Ga–Zn oxides read 0.45 to 0.75, and no oxide of Hf or Zr could be checked. Other temperatures are nearly unchecked, and the cold values can be much lower still, as Si₃N₄'s was at 100 K.", "at_300_k_w_per_m_k": 0.958, "along_x_y_and_z_at_300_k_w_per_m_k": [0.978, 0.923, 0.971], "by_temperature_w_per_m_k": {"100 K": 0.418, "150 K": 0.619, "200 K": 0.766, "250 K": 0.875, "300 K": 0.958, "400 K": 1.07, "500 K": 1.14, "600 K": 1.19}}, "dielectric_response": {"method": "Perturbation theory in r²SCAN+rVV10 by our DFT code, on a shifted 2×2×2 mesh, with the ions' part from the harmonic modes at Γ. One soft mode can dominate that part in a cell.", "known_error": "These weren't themselves checked against measurements. In 356 oxide cells both constants were a median 2% above those of a method in VASP, whose static constant erred by about 25% against measured oxides. That one was 1.6 to 1.8 times too high for five of nine films with much La or Zr, and only 0.4 to 0.6 of the four highest measured constants, those of Nb₂O₅, SrTa₂O₆, LaLuO₃ and a bismuth borate.", "electronic_dielectric_constant": 2.61, "static_dielectric_constant": 5.08, "mean_born_charges_e": {"B": 1.99, "N": -1.98, "O": -1.73, "Si": 3.24}}, "run_times": ["r²SCAN+rVV10 relaxation, perturbation theory with a field and Allen–Feldman sums in our DFT code (98 atoms): 407 s on 16 vCPUs (AMD EPYC)."]}